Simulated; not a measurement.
{"title": "Selective deposition: binding and first reactions of Si₃H₈ [trisilane] on Si(100)-(2×1), with one H on each dimer atom", "notation": "A star marks what is bound to the surface. SiH₃ is silyl.", "series": [{"series": "Selective deposition: Si₃H₈ [trisilane] on each surface", "what_changes": "the surface"}, {"series": "Selective deposition: each precursor on Si(100)-(2×1), with one H on each dimer atom", "what_changes": "the precursor"}], "method": {"slab": "The slab was cut from the bulk crystal, with 7 atomic layers and an H-capped back. The lowest 2 layers and their H are held. For this record DFT relaxed all but the 32 held atoms of the slab's 80 (Si₅₆H₂₄), in a periodic cell of 10.87 by 10.87 Å at 90° (1.18 nm²) that is 32.5 Å high.", "dft": "Plane-wave PAW DFT, with a cutoff of 510 eV (around which the plane waves fade out), a 2×2 mesh of k-points shifted from Γ by 0.5 and 0.5 of a step, Gaussian smearing of 0.01 eV and a dipole correction. Each gas is one molecule in a box, at the same cutoff. Structures were converged on r²SCAN+rVV10's own forces, to 0.03 eV/Å unless a doubt says otherwise, by our optimiser, in which a learned potential only chooses the next point. Each energy is then a single point with a search for lower electronic states, magnetic ones included. The values in HSE06-D3(BJ), optB88-vdW, rev-vdW-DF2 and ωB97M-V are such single points on r²SCAN+rVV10's structures, and not those methods' own minima or saddles. ωB97M-V was run only where r²SCAN+rVV10 gives the slab a gap of over 1.2 eV in all the states concerned.", "search_for_poses": "Poses of the whole molecule were proposed by the learned potential PET-MAD-S 1.6.0 and another learned potential, from 240 starts and by brief heating. DFT relaxed 6 of the lowest. The bound state is the lowest that stayed whole, of those and of the reactions' own starts, and a lower one may exist.", "search_for_reactions": "The sorts of reaction were chosen by rule, from the molecule's groups and the face's sites. Each was searched with the potential PET-MAD (PET-MAD-S 1.6, learned from r²SCAN without spin), with D3(BJ) added, from many docked starts at a few sites of each kind and from the lowest poses, by climbing from half-made bonds and by driving them. A second search with a learned potential proposed further paths. DFT followed the likeliest paths of the likeliest sorts, going by their tops and by how firmly their products are held. A product is its own path's, and a lower one may lie at another site. A saddle has a negative curvature in DFT, and was followed down on both sides. No barrier was searched for between the gas, the bound state and a path's own start. A lower path, or another reaction altogether, may exist.", "warnings": "The optimiser's points go through the program's interface for dynamics, which can warn of a trajectory's energy whenever the search jumps to an unrelated structure. A real change of electronic state at a given structure shows against its single point, and is then listed as a doubt.", "states": "All of these are r²SCAN+rVV10's, unless a key names another method. An atom's number is its place in the cell, and a bonded neighbour is any atom within about 1.3 times the sum of the covalent radii, which at a saddle can be a mere contact. Energies count from the surface before the step, with any arriving gas far away. An imaginary wavenumber is from DFT's curvature along a direction that the optimiser's model gave, so its size is a lower limit. Bader's charges are left out where their basins were doubtful, and on a slab with covalent bonds between like atoms, where their signs can mislead. Löwdin's are on another scale, and are too positive by the electrons that their orbitals miss, as their mean shows. A slab's gap and edges are those of the whole thin slab at its k-points, surface states and underside included, so they aren't the material's own. Those points omit Γ, so they can overstate even the slab's gap, and serve only to compare states. Where a molecule has no bound empty level, its LUMO is a state of its box. The dipole is the whole cell's, and is positive where its positive end is on top. Lists of vibrations hold the other atoms still, and so can give a smaller imaginary one. Positions are those of the molecule and the atoms that hold it, with the vacuum along +z."}, "known_errors": ["This method's transition states missed our check against measurements: r²SCAN+rVV10 put 18 of 19, mostly of small molecules on silicon and metals, lower against the gas than experiments do, and was off by 0.38 eV on average (76% of their mean size, or 3.7 decades in a rate at 250 °C), and rev-vdW-DF2 by 0.30 eV (59%). A second check judged r²SCAN+rVV10's mean errors by pass marks that we fixed beforehand. Its measurements are mostly of small molecules, and its desorptions mostly of weakly bound ones, near 200 K. The 55 free-energy barriers to desorption from metals were 22% off, mostly too high, which passes, but is no better than guessing one value for all (rev-vdW-DF2 was 30% off, mostly too low, and misses). Without Au and Ag r²SCAN+rVV10's error is 32%, which would miss. The 31 on bare oxides and graphite were 18% off, which passes (rev-vdW-DF2 was 29% off, and misses). The 20 prefactors of desorption were 1.5 decades off, mostly too high, which only just passes, but is no better than guessing one value for all. The 16 free-energy barriers to a first reaction on metals were 26% off, mostly too low, which misses (rev-vdW-DF2 was 26% off, mostly too low, and misses). The 14 free-energy barriers to a layer's decomposition on metals were 51% off, mostly too high, which misses, and is no better than guessing one value for all (rev-vdW-DF2 was 50% off, and misses). The worst was four times too high, in a perfect layer that left its fragments no free site, and 3 more layers gave no value. The 10 chances that a precursor reacts at a collision were 4.2 decades off, too high in 8, which misses, and is no better than guessing one value for all (rev-vdW-DF2 was 4.0 decades off, too high in 8, and misses). About half of those references are our estimates from the dose that saturates a face, whereas the calculation is for its best site. The 12 chances that H₂ or CH₄ reacts at a collision with a metal were 1.6 decades off, too high in 12, which passes (rev-vdW-DF2 was 1.0 decades off, too high in 10, and passes). The 43 full layers' densities were 27% off, which misses. On metals the outcome was right for 42 of 43 molecules that react on heating, and 18 of 27 that leave whole, which misses. Another 5 of its slowest cases hadn't ended. No rate was checked for a precursor of Mo, Ru or Hf, on a native oxide, or for any precursor on a layer.", "In r²SCAN+rVV10, 39 bound states moved by 0.02 eV on average (1% of the binding), and by 0.2 eV at most. The tops of 34 fastest reactions moved by 0.11 eV (11% of the barrier): four were lower by 0.1 to 0.5 eV, and three were higher, the worst by 0.8 and 1.2 eV. Once a slower reaction's top fell by 0.5 eV, which made it the fastest. Both searches share their potentials and their rules for sites, so they can miss the same path.", "Outside the rates, energies are electronic ones, extrapolated to no smearing, with no zero-point, thermal or entropy terms and no spin–orbit coupling. They hold for this slab and coverage, and the slab's size wasn't varied for this case.", "The face is one ideal slab, without steps, defects or impurities other than any that its description names, and it carries one such molecule in each cell.", "These are calculated steps on ideal slabs, and no forecast of whether or where a film grows, even where the methods agree. A rule that we built on such steps called 22 of 50 published cases of selective deposition rightly (44%), where always saying “no selectivity” gets 25.", "Our H-terminated Si(100) is taken to keep all its H, but a dimer's loss of H₂ costs only 2.2 eV on average in r²SCAN+rVV10. So a hot face has some bare dimers, whose reactions are left out, and can outweigh those that are given."], "doubts": ["This is the flat monohydride, whereas a wafer that was last cleaned in HF is rougher and richer in H."], "binding": {"value": {"quantity": "adsorption energy, which is negative where it binds. With its sign turned it's the barrier to desorption, if none lies in the way of adsorption", "eV": {"r²SCAN+rVV10": -0.43, "HSE06-D3(BJ)": -0.67, "optB88-vdW": -0.59, "rev-vdW-DF2": -0.45, "ωB97M-V": -0.62}, "agreement": "The slab's 5 methods with dispersion agree on the sign, and span 0.24 eV, or 56% of r²SCAN+rVV10's value."}, "relaxed_poses_above_the_lowest_in_r²SCAN+rVV10_eV": "0.00, 0.00, 0.00, 0.00, 0.05, 0.06. These are the relaxations' own energies, before any search for a lower magnetic state.", "held_by": "no bond or hydrogen bond, going by distances", "shortest_distances_Å": {"its Si to the face's H": 2.76}, "states": {"the surface alone": {"bonded_neighbours_Å": {"H78": "Si54 1.49"}, "loewdin_charges_e": {"H78": -0.04, "mean of all atoms": 0.04}, "gap_eV": {"r²SCAN+rVV10": 1.69, "HSE06-D3(BJ)": 2.12}, "band_edges_from_the_vacuum_eV": {"r²SCAN+rVV10": {"highest_filled": -5.24, "lowest_empty": -3.56}, "HSE06-D3(BJ)": {"highest_filled": -5.49, "lowest_empty": -3.37}}, "dipole_e_Å": 0.04}, "the free molecule": {"bonded_neighbours_Å": {"Si81": "H82 1.49, H83 1.49, Si84 2.34, Si88 2.34", "Si88": "H89 1.48, H90 1.48, H91 1.48, Si81 2.34"}, "loewdin_charges_e": {"Si81": 0.24, "Si88": 0.4, "mean of all atoms": 0.05}, "homo_lumo_gap_eV": {"r²SCAN+rVV10": 6.35, "HSE06-D3(BJ)": 6.89}}, "the bound molecule": {"bonded_neighbours_Å": {"H78": "Si54 1.49", "Si81": "H82 1.49, H83 1.49, Si84 2.34, Si88 2.35", "Si88": "H91 1.49, H90 1.49, H89 1.49, Si81 2.35"}, "loewdin_charges_e": {"H78": -0.08, "Si81": 0.22, "Si88": 0.38, "mean of all atoms": 0.04}, "gap_eV": {"r²SCAN+rVV10": 1.68, "HSE06-D3(BJ)": 2.11}, "dipole_e_Å": 0.01}}, "vibrations": {"method": "r²SCAN+rVV10, harmonic, with imaginary wavenumbers written as negative", "moving_atoms": "H8Si3", "zero_point_energy_less_the_reactants_eV": 0.03, "wavenumbers_per_cm": [2214, 2210, 2207, 2202, 2199, 2186, 2184, 2166, 943, 941, 936, 933, 917, 873, 863, 701, 698, 574, 557, 475, 460, 445, 389, 362, 233, 157, 119, 97, 72, 63, 49, 36, 31]}, "positions_Å": "Si54 -0.54 8.68 14.92; H78 -0.21 8.33 16.33; Si81 2.20 7.72 17.67; H82 3.43 7.21 18.34; H83 2.57 8.07 16.26; Si84 1.47 9.64 18.80; H85 0.95 9.23 20.14; H86 2.59 10.60 19.00; H87 0.38 10.32 18.06; Si88 0.55 6.05 17.68; H89 0.20 5.63 16.29; H90 -0.69 6.54 18.34; H91 1.03 4.85 18.41"}, "reactions": [{"sort": "a swap of its SiH₃ for the hydrogen of the face's Si–H", "equation": "Si–H* + Si₃H₈ → Si–SiH₃* + SiH₃(SiH₃)", "reacting_bonds": {"where_the_path's_search_began": "at a SiH bonded to three Si", "bonds_to_form": ["Si55–Si84", "Si81–H79"], "bonds_to_break": ["Si55–H79"], "bonds_free_to_break_or_stay": ["Si81–Si84"]}, "outcome": "One saddle was found on the path.", "values": [{"quantity": "barrier, from the bound molecule to the highest saddle", "eV": {"r²SCAN+rVV10": 2.16, "HSE06-D3(BJ)": 2.26, "optB88-vdW": 2.28, "rev-vdW-DF2": 2.13, "ωB97M-V": 2.67}, "agreement": "The slab's 5 methods with dispersion span 0.54 eV, or 25% of r²SCAN+rVV10's value."}, {"quantity": "energy of the highest saddle, from the reactants apart", "eV": {"r²SCAN+rVV10": 1.73, "HSE06-D3(BJ)": 1.59, "optB88-vdW": 1.69, "rev-vdW-DF2": 1.68, "ωB97M-V": 2.05}, "agreement": "The slab's 5 methods with dispersion agree on the sign, and span 0.46 eV, or 27% of r²SCAN+rVV10's value."}, {"quantity": "reaction energy with all the products on the surface, from the reactants apart", "eV": {"r²SCAN+rVV10": -0.43, "HSE06-D3(BJ)": -0.62, "optB88-vdW": -0.57, "rev-vdW-DF2": -0.46, "ωB97M-V": -0.55}, "agreement": "The slab's 5 methods with dispersion agree on the sign, and span 0.19 eV, or 44% of r²SCAN+rVV10's value."}, {"quantity": "reaction energy with the by-product in the gas, from the reactants apart", "eV": {"r²SCAN+rVV10": -0.23, "HSE06-D3(BJ)": -0.32, "optB88-vdW": -0.29, "rev-vdW-DF2": -0.26, "ωB97M-V": -0.27}, "agreement": "The slab's 5 methods with dispersion agree on the sign, and span 0.09 eV, or 39% of r²SCAN+rVV10's value."}, {"quantity": "desorption energy of the by-product, which includes the surface's relaxation afterwards, with no barrier searched for", "eV": {"r²SCAN+rVV10": 0.2, "HSE06-D3(BJ)": 0.3, "optB88-vdW": 0.28, "rev-vdW-DF2": 0.2, "ωB97M-V": 0.28}, "agreement": "The slab's 5 methods with dispersion agree on the sign, and span 0.10 eV, or 50% of r²SCAN+rVV10's value."}], "states": [{"state": "the path's start", "is": "a minimum", "energy_eV": -0.43, "lengths_Å": {"Si55–Si84": 4.02, "Si81–H79": 2.89, "Si55–H79": 1.49, "Si81–Si84": 2.35}, "bonded_neighbours_Å": {"Si55": "H79 1.49, Si42 2.36, Si47 2.36, Si54 2.40", "H79": "Si55 1.49", "Si81": "H83 1.49, H82 1.49, Si88 2.34, Si84 2.35", "Si84": "H86 1.49, H87 1.49, H85 1.49, Si81 2.35"}, "loewdin_charges_e": {"Si55": 0.16, "H79": -0.07, "Si81": 0.22, "Si84": 0.38, "mean of all atoms": 0.04}, "gap_eV": {"r²SCAN+rVV10": 1.68, "HSE06-D3(BJ)": 2.11}, "dipole_e_Å": 0.01}, {"state": "the saddle", "is": "a saddle", "energy_eV": 1.73, "lengths_Å": {"Si55–Si84": 2.46, "Si81–H79": 1.84, "Si55–H79": 1.87, "Si81–Si84": 2.47}, "angles_deg": {"H79–Si55–Si84": 47, "Si81–Si84–Si55": 97, "Si55–H79–Si81": 168, "Si84–Si81–H79": 47}, "imaginary_wavenumber_per_cm": 674, "bonded_neighbours_Å": {"Si55": "H79 1.87, Si47 2.35, Si42 2.38, Si54 2.41, Si84 2.46", "H79": "Si84 1.82, Si81 1.84, Si55 1.87", "Si81": "H82 1.49, H83 1.49, H79 1.84, Si88 2.35, Si84 2.47", "Si84": "H85 1.51, H87 1.51, H86 1.51, H79 1.82, Si55 2.46, Si81 2.47"}, "loewdin_charges_e": {"Si55": 0.09, "H79": -0.03, "Si81": 0.32, "Si84": 0.36, "mean of all atoms": 0.04}, "gap_eV": {"r²SCAN+rVV10": 1.69, "HSE06-D3(BJ)": 2.12}, "dipole_e_Å": 0.04}, {"state": "the path's end", "is": "a minimum", "energy_eV": -0.43, "lengths_Å": {"Si55–Si84": 2.34, "Si81–H79": 1.49, "Si55–H79": 3.31, "Si81–Si84": 4.15}, "bonded_neighbours_Å": {"Si55": "Si84 2.34, Si42 2.36, Si47 2.36, Si54 2.41", "H79": "Si81 1.49", "Si81": "H82 1.49, H83 1.49, H79 1.49, Si88 2.34", "Si84": "H86 1.49, H85 1.49, H87 1.49, Si55 2.34"}, "loewdin_charges_e": {"Si55": 0.0, "H79": -0.1, "Si81": 0.38, "Si84": 0.39, "mean of all atoms": 0.04}, "gap_eV": {"r²SCAN+rVV10": 1.69, "HSE06-D3(BJ)": 2.12}, "dipole_e_Å": 0.05}, {"state": "the surface after the step", "is": "a minimum", "lengths_Å": {"Si55–Si84": 2.34}, "bonded_neighbours_Å": {"Si55": "Si84 2.34, Si42 2.36, Si47 2.36, Si54 2.41", "Si84": "H85 1.49, H87 1.49, H86 1.49, Si55 2.34"}, "loewdin_charges_e": {"Si55": 0.0, "Si84": 0.41, "mean of all atoms": 0.04}, "gap_eV": {"r²SCAN+rVV10": 1.69, "HSE06-D3(BJ)": 2.12}, "band_edges_from_the_vacuum_eV": {"r²SCAN+rVV10": {"highest_filled": -5.26, "lowest_empty": -3.56}, "HSE06-D3(BJ)": {"highest_filled": -5.5, "lowest_empty": -3.38}}, "dipole_e_Å": 0.03}, {"state": "the leaving gas", "is": "a molecule of Si₂H₆", "lengths_Å": {"Si81–H79": 1.48}, "bonded_neighbours_Å": {"H79": "Si81 1.48", "Si81": "H82 1.48, H79 1.48, H83 1.48, Si88 2.33"}, "loewdin_charges_e": {"H79": -0.07, "Si81": 0.4, "mean of all atoms": 0.05}, "homo_lumo_gap_eV": {"r²SCAN+rVV10": 7.19, "HSE06-D3(BJ)": 7.47}}], "vibrations_at_its_top": {"method": "r²SCAN+rVV10, harmonic, with imaginary wavenumbers written as negative", "moving_atoms": "H9Si4", "zero_point_energy_less_the_reactants_eV": -0.03, "wavenumbers_per_cm": [2223, 2214, 2212, 2198, 2189, 2081, 2060, 1987, 1262, 1230, 1019, 939, 938, 924, 897, 863, 840, 734, 666, 595, 550, 495, 484, 424, 405, 377, 339, 330, 313, 307, 163, 122, 99, 85, 72, 51, 29, 15, -679]}, "positions_Å": {"the saddle": "Si42 6.88 9.43 13.70; Si47 9.59 12.17 13.72; Si54 10.35 8.64 14.95; Si55 8.68 10.38 14.94; H79 9.11 10.91 16.68; Si81 9.18 11.31 18.48; H82 9.99 12.54 18.26; H83 10.03 10.13 18.74; Si84 7.31 10.89 16.92; H85 7.49 12.33 16.49; H86 7.64 9.46 17.29; H87 5.81 10.86 17.11; Si88 7.82 11.67 20.36; H89 6.94 12.84 20.10; H90 8.62 11.93 21.58; H91 6.97 10.47 20.58", "the surface after the step": "Si42 6.87 9.44 13.72; Si47 9.59 12.15 13.72; Si54 10.36 8.66 14.94; Si55 8.66 10.37 14.95; Si84 8.08 10.93 17.15; H85 9.29 11.35 17.90; H86 7.47 9.76 17.83; H87 7.10 12.05 17.15"}}, {"sort": "exchange of its SiH₃ with the face's Si–H", "equation": "Si–H* + Si₃H₈ → Si–SiH₂(SiH₃)* + SiH₄", "reacting_bonds": {"where_the_path's_search_began": "at a SiH bonded to three Si, with that group's own hydrogen", "bonds_to_form": ["H78–Si84", "Si81–Si54"], "bonds_to_break": ["Si54–H78", "Si81–Si84"]}, "outcome": "One saddle was found on the path. DFT relaxed another start at this site to a minimum with the by-product still adsorbed, and that gives the products on the surface. No way to it was joined. The by-product was then taken away and the rest relaxed by DFT, with no saddle for its leaving searched for.", "values": [{"quantity": "barrier, from the bound molecule to the highest saddle", "eV": {"r²SCAN+rVV10": 2.22, "HSE06-D3(BJ)": 2.23, "optB88-vdW": 2.3, "rev-vdW-DF2": 2.16, "ωB97M-V": 2.6}, "agreement": "The slab's 5 methods with dispersion span 0.44 eV, or 20% of r²SCAN+rVV10's value."}, {"quantity": "energy of the highest saddle, from the reactants apart", "eV": {"r²SCAN+rVV10": 1.79, "HSE06-D3(BJ)": 1.56, "optB88-vdW": 1.71, "rev-vdW-DF2": 1.71, "ωB97M-V": 1.98}, "agreement": "The slab's 5 methods with dispersion agree on the sign, and span 0.42 eV, or 23% of r²SCAN+rVV10's value."}, {"quantity": "reaction energy with all the products on the surface, from the reactants apart", "eV": {"r²SCAN+rVV10": -0.52, "HSE06-D3(BJ)": -0.79, "optB88-vdW": -0.7, "rev-vdW-DF2": -0.56, "ωB97M-V": -0.7}, "agreement": "The slab's 5 methods with dispersion agree on the sign, and span 0.27 eV, or 52% of r²SCAN+rVV10's value."}, {"quantity": "reaction energy with the by-product in the gas, from the reactants apart", "eV": {"r²SCAN+rVV10": -0.37, "HSE06-D3(BJ)": -0.54, "optB88-vdW": -0.48, "rev-vdW-DF2": -0.41, "ωB97M-V": -0.46}, "agreement": "The slab's 5 methods with dispersion agree on the sign, and span 0.17 eV, or 46% of r²SCAN+rVV10's value."}, {"quantity": "desorption energy of the by-product, which includes the surface's relaxation afterwards, with no barrier searched for", "eV": {"r²SCAN+rVV10": 0.16, "HSE06-D3(BJ)": 0.25, "optB88-vdW": 0.23, "rev-vdW-DF2": 0.15, "ωB97M-V": 0.24}, "agreement": "The slab's 5 methods with dispersion agree on the sign, and span 0.10 eV, or 62% of r²SCAN+rVV10's value."}], "states": [{"state": "the saddle", "is": "a saddle", "energy_eV": 1.79, "lengths_Å": {"H78–Si84": 1.79, "Si81–Si54": 2.57, "Si54–H78": 1.86, "Si81–Si84": 2.52}, "angles_deg": {"Si54–H78–Si84": 167, "Si81–Si84–H78": 51, "H78–Si54–Si81": 50, "Si84–Si81–Si54": 91}, "imaginary_wavenumber_per_cm": 597, "bonded_neighbours_Å": {"Si54": "H78 1.86, Si46 2.39, Si45 2.40, Si55 2.40, Si81 2.57", "H78": "Si84 1.79, Si54 1.86", "Si81": "H82 1.49, H83 1.51, Si88 2.32, Si84 2.52, Si54 2.57", "Si84": "H85 1.48, H86 1.49, H87 1.50, H78 1.79, Si81 2.52"}, "loewdin_charges_e": {"Si54": 0.06, "H78": -0.08, "Si81": 0.27, "Si84": 0.45, "mean of all atoms": 0.04}, "gap_eV": {"r²SCAN+rVV10": 1.67, "HSE06-D3(BJ)": 2.1}, "dipole_e_Å": 0.05}, {"state": "the products together on the surface", "bonded_neighbours_Å": {"Si54": "Si81 2.34, Si45 2.36, Si46 2.36, Si55 2.41", "H78": "Si84 1.49", "Si81": "H82 1.49, H83 1.49, Si88 2.34, Si54 2.34", "Si84": "H85 1.48, H86 1.48, H87 1.48, H78 1.49"}, "loewdin_charges_e": {"Si54": 0.01, "H78": -0.11, "Si81": 0.24, "Si84": 0.52, "mean of all atoms": 0.04}, "gap_eV": {"r²SCAN+rVV10": 1.69, "HSE06-D3(BJ)": 2.12}, "dipole_e_Å": 0.05}, {"state": "the product without its by-product", "bonded_neighbours_Å": {"Si54": "Si81 2.35, Si46 2.36, Si45 2.36, Si55 2.41", "Si81": "H83 1.49, H82 1.49, Si88 2.34, Si54 2.35"}, "loewdin_charges_e": {"Si54": 0.01, "Si81": 0.25, "mean of all atoms": 0.04}, "gap_eV": {"r²SCAN+rVV10": 1.68, "HSE06-D3(BJ)": 2.11}, "dipole_e_Å": 0.05}]}, {"sort": "scission of its Si–H bond", "equation": "Si₃H₈ → SiH(SiH₃)₂* + H*, opening one of the face's Si–Si bonds", "reacting_bonds": {"where_the_path's_search_began": "with the molecule's Si brought to a SiH bonded to three Si, and its H to a SiH bonded to three Si, across the bond between those", "bonds_to_form": ["Si81–Si49", "H83–Si52"], "bonds_to_break": ["Si81–H83", "Si49–Si52"]}, "outcome": "One saddle was found on the path.", "values": [{"quantity": "barrier, from the bound molecule to the highest saddle", "eV": {"r²SCAN+rVV10": 2.31, "HSE06-D3(BJ)": 2.28, "optB88-vdW": 2.18, "rev-vdW-DF2": 2.15}, "agreement": "The slab's 4 methods with dispersion span 0.16 eV, or 7% of r²SCAN+rVV10's value."}, {"quantity": "energy of the highest saddle, from the reactants apart", "eV": {"r²SCAN+rVV10": 1.88, "HSE06-D3(BJ)": 1.62, "optB88-vdW": 1.59, "rev-vdW-DF2": 1.7}, "agreement": "The slab's 4 methods with dispersion agree on the sign, and span 0.29 eV, or 15% of r²SCAN+rVV10's value."}, {"quantity": "reaction energy with all the products on the surface, from the reactants apart", "eV": {"r²SCAN+rVV10": -0.43, "HSE06-D3(BJ)": -0.68, "optB88-vdW": -0.61, "rev-vdW-DF2": -0.46}, "agreement": "The slab's 4 methods with dispersion agree on the sign, and span 0.25 eV, or 58% of r²SCAN+rVV10's value."}], "notes": ["Where two minima follow each other on the path, the saddle between them wasn't located. They can differ in conformation or in bonding."], "states": [{"state": "the saddle", "is": "a saddle", "energy_eV": 1.88, "lengths_Å": {"Si81–Si49": 3.52, "H83–Si52": 1.66, "Si81–H83": 1.57, "Si49–Si52": 3.51}, "angles_deg": {"H83–Si81–Si49": 62, "Si52–Si49–Si81": 48, "Si81–H83–Si52": 126, "Si49–Si52–H83": 63}, "imaginary_wavenumber_per_cm": 116, "bonded_neighbours_Å": {"Si49": "H73 1.51, Si48 2.35, Si41 2.35", "Si52": "H76 1.50, H83 1.66, Si43 2.33, Si44 2.33, Si81 2.88", "Si81": "H82 1.48, H83 1.57, Si84 2.34, Si88 2.36, Si52 2.88", "H83": "Si81 1.57, Si52 1.66"}, "loewdin_charges_e": {"Si49": -0.23, "Si52": 0.36, "Si81": 0.36, "H83": -0.05, "mean of all atoms": 0.04}, "gap_eV": {"r²SCAN+rVV10": 1.15, "HSE06-D3(BJ)": 1.59}, "dipole_e_Å": 0.41}, {"state": "the path's end", "is": "a minimum", "energy_eV": -0.43, "lengths_Å": {"Si81–Si49": 2.34, "H83–Si52": 1.49, "Si81–H83": 3.02, "Si49–Si52": 4.08}, "bonded_neighbours_Å": {"Si49": "H73 1.50, Si81 2.34, Si41 2.35, Si48 2.36", "Si52": "H76 1.49, H83 1.49, Si43 2.34, Si44 2.34", "Si81": "H82 1.50, Si88 2.34, Si49 2.34, Si84 2.35", "H83": "Si52 1.49"}, "loewdin_charges_e": {"Si49": 0.13, "Si52": 0.27, "Si81": 0.09, "H83": -0.09, "mean of all atoms": 0.04}, "gap_eV": {"r²SCAN+rVV10": 1.74, "HSE06-D3(BJ)": 2.18}, "dipole_e_Å": 0.03}]}, {"sort": "exchange of its H with the face's Si–H", "equation": "Si–H* + Si₃H₈ → Si–SiH(SiH₃)₂* + H₂", "reacting_bonds": {"where_the_path's_search_began": "at a SiH bonded to three Si, with that group's own hydrogen", "bonds_to_form": ["H74–H83", "Si81–Si50"], "bonds_to_break": ["Si50–H74", "Si81–H83"]}, "outcome": "One saddle was found on the path.", "values": [{"quantity": "barrier, from the bound molecule to the highest saddle", "eV": {"r²SCAN+rVV10": 2.36, "HSE06-D3(BJ)": 2.26, "optB88-vdW": 2.24, "rev-vdW-DF2": 2.14}, "agreement": "The slab's 4 methods with dispersion span 0.22 eV, or 9% of r²SCAN+rVV10's value."}, {"quantity": "energy of the highest saddle, from the reactants apart", "eV": {"r²SCAN+rVV10": 1.93, "HSE06-D3(BJ)": 1.59, "optB88-vdW": 1.65, "rev-vdW-DF2": 1.69}, "agreement": "The slab's 4 methods with dispersion agree on the sign, and span 0.34 eV, or 18% of r²SCAN+rVV10's value."}, {"quantity": "reaction energy with all the products on the surface, from the reactants apart", "eV": {"r²SCAN+rVV10": -0.53, "HSE06-D3(BJ)": -0.8, "optB88-vdW": -0.71, "rev-vdW-DF2": -0.61}, "agreement": "The slab's 4 methods with dispersion agree on the sign, and span 0.27 eV, or 51% of r²SCAN+rVV10's value."}, {"quantity": "reaction energy with the by-product in the gas, from the reactants apart", "eV": {"r²SCAN+rVV10": -0.47, "HSE06-D3(BJ)": -0.71, "optB88-vdW": -0.61, "rev-vdW-DF2": -0.53}, "agreement": "The slab's 4 methods with dispersion agree on the sign, and span 0.24 eV, or 51% of r²SCAN+rVV10's value."}, {"quantity": "desorption energy of the by-product, which includes the surface's relaxation afterwards, with no barrier searched for", "eV": {"r²SCAN+rVV10": 0.06, "HSE06-D3(BJ)": 0.09, "optB88-vdW": 0.1, "rev-vdW-DF2": 0.07}, "agreement": "The slab's 4 methods with dispersion agree on the sign, and span 0.04 eV, about a value near zero."}], "notes": ["Where two minima follow each other on the path, the saddle between them wasn't located. They can differ in conformation or in bonding."], "states": [{"state": "the saddle", "is": "a saddle", "energy_eV": 1.93, "lengths_Å": {"H74–H83": 0.79, "Si81–Si50": 3.78, "Si50–H74": 2.47, "Si81–H83": 2.23}, "angles_deg": {"Si50–H74–H83": 167, "Si81–H83–H74": 94, "H74–Si50–Si81": 39, "H83–Si81–Si50": 59}, "imaginary_wavenumber_per_cm": 257, "bonded_neighbours_Å": {"Si50": "Si41 2.38, Si42 2.38, Si53 2.43", "H74": "H83 0.79", "Si81": "H82 1.48, H75 1.67, Si84 2.33, Si88 2.35", "H83": "H74 0.79"}, "loewdin_charges_e": {"Si50": -0.26, "H74": 0.07, "Si81": 0.35, "H83": -0.01, "mean of all atoms": 0.04}, "gap_eV": {"r²SCAN+rVV10": 1.08, "HSE06-D3(BJ)": 1.47}, "dipole_e_Å": 0.37, "other_bonds_since_the_reactants": "H75–Si81 formed"}, {"state": "the path's end", "is": "a minimum", "energy_eV": -0.53, "lengths_Å": {"H74–H83": 0.74, "Si81–Si50": 2.35, "Si50–H74": 5.44, "Si81–H83": 5.89}, "bonded_neighbours_Å": {"Si50": "Si81 2.35, Si41 2.36, Si42 2.36, Si53 2.41", "H74": "H83 0.74", "Si81": "H82 1.49, Si88 2.34, Si84 2.34, Si50 2.35", "H83": "H74 0.74"}, "loewdin_charges_e": {"Si50": 0.02, "H74": 0.02, "Si81": 0.1, "H83": 0.04, "mean of all atoms": 0.04}, "gap_eV": {"r²SCAN+rVV10": 1.68, "HSE06-D3(BJ)": 2.11}, "dipole_e_Å": 0.05}, {"state": "the surface after the step", "is": "a minimum", "lengths_Å": {"Si81–Si50": 2.35}, "bonded_neighbours_Å": {"Si50": "Si81 2.35, Si42 2.36, Si41 2.36, Si53 2.41", "Si81": "H82 1.50, Si88 2.34, Si84 2.34, Si50 2.35"}, "loewdin_charges_e": {"Si50": 0.02, "Si81": 0.09, "mean of all atoms": 0.04}, "gap_eV": {"r²SCAN+rVV10": 1.68, "HSE06-D3(BJ)": 2.12}, "band_edges_from_the_vacuum_eV": {"r²SCAN+rVV10": {"highest_filled": -5.24, "lowest_empty": -3.55}, "HSE06-D3(BJ)": {"highest_filled": -5.49, "lowest_empty": -3.37}}, "dipole_e_Å": 0.05}]}], "other_sorts_that_were_searched": [{"sort": "scission of its Si–SiH₃ bond", "equation": "Si₃H₈ → SiH₂(SiH₃)* + SiH₃*", "outcome": "The potential ranked it behind those above, so DFT didn't follow it."}], "rates": {"about": "Rates are by transition-state theory, from each named method's energies on r²SCAN+rVV10's structures, with a value for each temperature. The spread is the range of the methods' logarithms. rev-vdW-DF2 and optB88-vdW are close kin, so their agreement shows little. Gases are ideal, with their translation, rigid rotation, symmetry number and spin. Calculated vibrations are r²SCAN+rVV10's harmonic ones, of the whole molecule and of the surface's light atoms that it engages. A small imaginary one counts as real, and any under 50 cm⁻¹ is raised to that. Estimated vibrations come from a rule of ours, which turns a gas's rigid motions into soft vibrations and is fitted to calculated ones, so their prefactors are only typical ones. On 919 calculated states, most of them outside that fit, it misses the free energy's thermal part by 12% on average (about 13-fold in a rate at 280 °C), and by far more with bulky ligands, so it's shifted to match a like calculated state where there is one. Every site is taken to cover 0.2 nm², to match the calculated one, to ignore its neighbours and to trap each molecule that strikes it while it's empty. Desorption follows from that by detailed balance. “At once” marks a constant over kT/h, about 10¹³ s⁻¹, where this theory fails and no spread is given. A reaction's rate is how fast an unreacted site is converted for good, if that were its only reaction. A product can fall back until its by-product leaves, or until a further step uses it up, which is assumed to take a second. Only the time that a site spends unreacted is counted, so a rate can exceed that step's. The rate includes the wait for a molecule, so it can't exceed the collisions, and methods that all reach that limit may still differ on the barrier. Tunnelling, other conformers and a weakly bound molecule's free gliding are left out, so the spread isn't the whole error. These are single steps on an ideal face, and not rates of growth.", "celsius": [150, 250, 350, 450], "gas_pressure_Pa": 10, "log10_collisions_with_a_site_per_second": [4.4, 4.4, 4.3, 4.3], "the_whole_molecule": {"vibrations": "calculated", "entropy_of_adsorption_J_per_mol_K_at_250_C_and_1_bar": -168, "desorption": {"log10_rate_constant_per_second": {"r²SCAN+rVV10": ["at once", "at once", "at once", "at once"], "rev-vdW-DF2": [12.8, "at once", "at once", "at once"], "optB88-vdW": [11.2, 12.3, 13.0, "at once"], "HSE06-D3(BJ)": [10.2, 11.5, 12.4, 13.0], "ωB97M-V": [10.9, 12.0, 12.8, "at once"]}}, "log10_share_of_sites_taken_if_it_did_not_react": {"r²SCAN+rVV10": [-8.7, -9.5, -10.0, -10.3], "rev-vdW-DF2": [-8.4, -9.2, -9.8, -10.2], "optB88-vdW": [-6.8, -7.9, -8.7, -9.2], "HSE06-D3(BJ)": [-5.8, -7.2, -8.0, -8.7], "ωB97M-V": [-6.4, -7.7, -8.5, -9.0], "spread": [2.9, 2.3, 2.0, 1.6]}}, "reactions": [{"equation": "Si–H* + Si₃H₈ → Si–SiH₃* + SiH₃(SiH₃)", "vibrations": "calculated", "over_its_transition_state_from_the_bound_molecule": {"log10_prefactor_per_second_at_250_C": 12.7, "arrhenius_activation_energy_eV_at_250_C": {"r²SCAN+rVV10": 2.1, "rev-vdW-DF2": 2.08, "optB88-vdW": 2.23, "HSE06-D3(BJ)": 2.2, "ωB97M-V": 2.61}, "log10_rate_constant_per_second": {"r²SCAN+rVV10": [-12.4, -7.6, -4.3, -2.0], "rev-vdW-DF2": [-12.1, -7.3, -4.1, -1.8], "optB88-vdW": [-13.8, -8.8, -5.3, -2.8], "HSE06-D3(BJ)": [-13.5, -8.5, -5.1, -2.7], "ωB97M-V": [-18.4, -12.5, -8.4, -5.5], "spread": [6.3, 5.2, 4.3, 3.7]}}, "log10_reverse_rate_constant_per_second": {"r²SCAN+rVV10": [-13.5, -8.7, -5.4, -3.1], "rev-vdW-DF2": [-13.2, -8.5, -5.3, -2.9], "optB88-vdW": [-14.7, -9.7, -6.3, -3.8], "HSE06-D3(BJ)": [-14.0, -9.1, -5.8, -3.4], "ωB97M-V": [-18.6, -12.9, -9.0, -6.1], "spread": [5.4, 4.4, 3.7, 3.2]}, "desorption_of_its_by_product": "at once", "log10_chance_that_a_colliding_molecule_reacts_before_it_leaves": {"r²SCAN+rVV10": [-25.5, -21.4, -18.7, -16.6], "rev-vdW-DF2": [-24.9, -21.0, -18.3, -16.3], "optB88-vdW": [-25.0, -21.1, -18.4, -16.4], "HSE06-D3(BJ)": [-23.8, -20.1, -17.5, -15.6], "ωB97M-V": [-29.3, -24.5, -21.2, -18.9], "spread": [5.5, 4.4, 3.7, 3.3]}, "log10_rate_per_site_per_second_if_it_were_the_only_reaction": {"r²SCAN+rVV10": [-21.0, -17.1, -14.3, -12.3], "rev-vdW-DF2": [-20.4, -16.6, -13.9, -12.0], "optB88-vdW": [-20.6, -16.7, -14.0, -12.1], "HSE06-D3(BJ)": [-19.4, -15.7, -13.2, -11.3], "ωB97M-V": [-24.8, -20.1, -16.9, -14.5], "spread": [5.4, 4.4, 3.7, 3.2]}}, {"equation": "Si–H* + Si₃H₈ → Si–SiH₂(SiH₃)* + SiH₄", "vibrations": "calculated", "over_its_transition_state_from_the_bound_molecule": {"log10_prefactor_per_second_at_250_C": 11.9, "log10_rate_constant_per_second": {"r²SCAN+rVV10": [-14.0, -9.0, -5.7, -3.2], "rev-vdW-DF2": [-13.3, -8.5, -5.2, -2.8], "optB88-vdW": [-14.9, -9.8, -6.3, -3.8], "HSE06-D3(BJ)": [-14.0, -9.0, -5.7, -3.3], "ωB97M-V": [-18.4, -12.6, -8.7, -5.8], "spread": [5.1, 4.1, 3.5, 3.0]}}, "log10_rate_per_site_per_second_if_it_were_the_only_reaction": {"r²SCAN+rVV10": [-22.6, -18.5, -15.6, -13.6], "rev-vdW-DF2": [-21.6, -17.7, -15.0, -13.0], "optB88-vdW": [-21.7, -17.7, -15.0, -13.0], "HSE06-D3(BJ)": [-19.8, -16.2, -13.7, -11.9], "ωB97M-V": [-24.8, -20.3, -17.1, -14.9], "spread": [5.0, 4.1, 3.4, 3.0]}}, {"equation": "Si₃H₈ → SiH(SiH₃)₂* + H*, opening one of the face's Si–Si bonds", "vibrations": "calculated and estimated", "over_its_transition_state_from_the_bound_molecule": {"log10_prefactor_per_second_at_250_C": 13.2, "log10_rate_constant_per_second": {"r²SCAN+rVV10": [-14.1, -8.9, -5.3, -2.8], "rev-vdW-DF2": [-12.2, -7.3, -4.0, -1.7], "optB88-vdW": [-12.5, -7.6, -4.3, -1.9], "HSE06-D3(BJ)": [-13.7, -8.6, -5.1, -2.6], "spread": [1.9, 1.6, 1.3, 1.1]}}, "log10_rate_per_site_per_second_if_it_were_the_only_reaction": {"r²SCAN+rVV10": [-22.8, -18.4, -15.3, -13.1], "rev-vdW-DF2": [-20.6, -16.6, -13.8, -11.8], "optB88-vdW": [-19.3, -15.5, -13.0, -11.1], "HSE06-D3(BJ)": [-19.6, -15.8, -13.2, -11.2], "spread": [3.5, 2.9, 2.3, 2.0]}}, {"equation": "Si–H* + Si₃H₈ → Si–SiH(SiH₃)₂* + H₂", "vibrations": "calculated and estimated", "over_its_transition_state_from_the_bound_molecule": {"log10_prefactor_per_second_at_250_C": 13.0, "log10_rate_constant_per_second": {"r²SCAN+rVV10": [-14.9, -9.6, -5.9, -3.3], "rev-vdW-DF2": [-12.3, -7.5, -4.2, -1.8], "optB88-vdW": [-13.5, -8.4, -5.0, -2.5], "HSE06-D3(BJ)": [-13.7, -8.6, -5.1, -2.6], "spread": [2.6, 2.1, 1.7, 1.5]}}, "log10_rate_per_site_per_second_if_it_were_the_only_reaction": {"r²SCAN+rVV10": [-23.6, -19.0, -15.9, -13.6], "rev-vdW-DF2": [-20.7, -16.7, -13.9, -11.9], "optB88-vdW": [-20.2, -16.3, -13.7, -11.7], "HSE06-D3(BJ)": [-19.5, -15.7, -13.1, -11.3], "spread": [4.1, 3.3, 2.8, 2.3]}}]}, "run_times": ["placing of the adsorbate's starts, by geometry alone: 2 s on 4 vCPUs (AMD EPYC).", "relaxations with a learned potential, and not DFT, 2 runs (91 atoms): 1 to 31 s each on one shared H100.", "anneals by molecular dynamics, and relaxations with a learned potential, and not DFT, 5 runs (83 to 91 atoms): 27 to 68 s each on one shared H100.", "search for poses with the learned potential PET-MAD-S 1.6.0 and D3 (91 atoms): 1,034 s on 16 vCPUs (AMD EPYC).", "r²SCAN+rVV10 relaxation, with the learned potential PET-MAD choosing the steps, 19 runs (80 to 91 atoms): 36 to 392 s each on 16 vCPUs (AMD EPYC, Intel Xeon).", "r²SCAN+rVV10 single point, with a search for lower electronic states, 28 runs (80 to 91 atoms): 51 to 306 s each on 16 vCPUs (AMD EPYC, Intel Xeon).", "r²SCAN+rVV10 relaxation of a molecule in the DFT code, with the learned potential PET-MAD choosing the steps, 4 runs (2 to 11 atoms): 23 to 43 s each on 8 vCPUs (AMD EPYC, Intel Xeon).", "r²SCAN+rVV10 single point of a molecule in the DFT code, with a search for lower electronic states, 4 runs (2 to 11 atoms): 36 to 75 s each on 8 vCPUs (AMD EPYC, Intel Xeon).", "search for the step's paths with the learned potential PET-MAD and D3(BJ), 5 runs (91 atoms): 1,744 to 3,539 s each on 16 vCPUs (AMD EPYC, Intel Xeon).", "first guesses at the step's saddles with the learned potential PET-MAD and D3(BJ), 5 runs (91 atoms): 191 to 292 s each on 16 vCPUs (AMD EPYC, Intel Xeon).", "searches for saddles and their ends with a learned potential, and not DFT, 15 runs (91 atoms): 20 to 394 s each on one shared H100.", "turning groups about their bonds, with no energies, 5 runs: 4 to 5 s each on 4 vCPUs (AMD EPYC).", "checks of the proposed structures with the learned potential PET-MAD and D3(BJ), 5 runs (91 atoms): 54 to 116 s each on 8 vCPUs (Intel Xeon).", "r²SCAN+rVV10 search for saddles and their ends in the DFT code, with the learned potential PET-MAD choosing the steps, 4 runs (91 atoms): 759 to 3,444 s each on 32 vCPUs (AMD EPYC, Intel Xeon).", "rev-vdW-DF2 single point of a molecule in the DFT code, with a search for lower electronic states, 4 runs (2 to 11 atoms): 37 to 45 s each on 8 vCPUs (Intel Xeon).", "optB88-vdW single point of a molecule in the DFT code, with a search for lower electronic states, 4 runs (2 to 11 atoms): 35 to 46 s each on 8 vCPUs (Intel Xeon).", "HSE06-D3(BJ) single point of a molecule in the DFT code, with a search for lower electronic states, 4 runs (2 to 11 atoms): 19 to 57 s each on 8 vCPUs (AMD EPYC, Intel Xeon).", "rev-vdW-DF2 single point, with a search for lower electronic states, 4 runs (80 to 91 atoms): 32 to 153 s each on 16 vCPUs (AMD EPYC, Intel Xeon).", "optB88-vdW single point, with a search for lower electronic states, 4 runs (80 to 91 atoms): 35 to 89 s each on 16 vCPUs (AMD EPYC, Intel Xeon).", "HSE06-D3(BJ) single point, with a search for lower electronic states (80 atoms): 20 s on one H200.", "rev-vdW-DF2 single points on 3 structures in the DFT code, with a search for lower electronic states (91 atoms): 211 s on 16 vCPUs (AMD EPYC).", "optB88-vdW single points on 3 structures in the DFT code, with a search for lower electronic states (91 atoms): 115 s on 16 vCPUs (AMD EPYC).", "HSE06-D3(BJ) single points on 3 structures in the DFT code, with a search for lower electronic states (91 atoms): 2,383 s on 16 vCPUs (Intel Xeon).", "ωB97M-V single point of a molecule in the DFT code, with a search for lower electronic states, 3 runs (5 to 11 atoms): 120 to 262 s each on 8 vCPUs (Intel Xeon).", "ωB97M-V single point, with a search for lower electronic states (80 atoms): 55 s on one H100.", "rev-vdW-DF2 single points on 4 structures in the DFT code, with a search for lower electronic states, 3 runs (91 atoms): 182 to 300 s each on 16 vCPUs (AMD EPYC, Intel Xeon).", "optB88-vdW single points on 4 structures in the DFT code, with a search for lower electronic states, 3 runs (91 atoms): 241 to 250 s each on 16 vCPUs (AMD EPYC, Intel Xeon).", "HSE06-D3(BJ) single points on 4 structures in the DFT code, with a search for lower electronic states, 3 runs (91 atoms): 787 to 2,126 s each on 16 vCPUs (AMD EPYC, Intel Xeon).", "ωB97M-V single points on 4 structures in the DFT code, with a search for lower electronic states, 2 runs (91 atoms): 4,647 to 4,770 s each on 16 vCPUs (AMD EPYC).", "r²SCAN+rVV10 force constants by finite differences in the DFT code, 14 runs (80 to 91 atoms): 100 to 3,003 s each on 16 vCPUs (AMD EPYC, Intel Xeon).", "r²SCAN+rVV10 force constants by finite differences in the DFT code, 3 runs (5 to 11 atoms): 73 to 410 s each on 8 vCPUs (AMD EPYC, Intel Xeon).", "HSE06-D3(BJ) single point, with a search for lower electronic states, 3 runs (86 to 91 atoms): 229 to 770 s each on 16 vCPUs (AMD EPYC, Intel Xeon).", "ωB97M-V single point, with a search for lower electronic states, 3 runs (86 to 91 atoms): 1,229 to 2,004 s each on 16 vCPUs (AMD EPYC, Intel Xeon)."]}